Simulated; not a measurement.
{"material": "Bi(0001) on HfO₂(100) (polar orthorhombic hafnia structure)", "family": "metal films on oxides and halides", "design": {"metal": "Bi(0001)", "substrate": "o-HfO2(100)"}, "interface": "Bi(0001) on HfO₂(100) (polar orthorhombic hafnia structure)", "metal_structure": "α-arsenic", "model": "A clean film on a clean face, at 0 K. It is strained to a common cell with at least six of its atoms to a layer, and never to a smaller one or a multiple of that, even where the two lattices match, so it usually meets the face at many different sites. The work of adhesion is the work to part them, or twice the metal's surface energy if that is less. The contact angle follows from it by the Young–Dupré equation.", "method": "r²SCAN+rVV10 with PAW at 450 eV, in the DFT code. The learned potential PET-MAD searched for the face's reconstruction and the film's placing, and DFT relaxed the lowest that it found, with the ceramic's lower half held and the film's outer layers rigid. There is no dipole correction. Each material's crystal and surface energy, and an insulator's band edges, were calculated once beforehand, and aren't among this design's timed runs.", "check_against_measurements": {"summary": "The work of adhesion was compared with published wetting, mostly read at second hand (Harding 1970, Ogino 1973, Li 1992, Gladkikh 2015, and others). Nearly all is of liquid drops, whose works were divided by 0.78, the median ratio of the liquids' measured tensions to the calculated surface energies. On 46 pairs, changes were 0.73 J/m² off, against 0.84 for predicting none, but changes of substrate alone were no better than predicting none, and Fe, Co and Ni on silica came out about 1 J/m² too low. So the least change is supported only for a change of metal. A single contact angle, fitted to all pairs, does better, at 0.60. Pairs that reacted in the laboratory were left out, though some are allowed here, such as Ti on MgO. The angle was not scored, and the height and the barrier are unchecked. Three pairs that were found later, on Y₂O₃ and BaTiO₃, were missed by 0.4 to 0.6 J/m², and leave those figures nearly as they are. Only 16 of the listed crystals were compared, so the rest are unchecked, as are films of Sb, Bi and compounds.", "properties": {"work of adhesion": {"bar": "missed, with an error in a change of 0.73 J/m² where at most 0.45 was allowed, and 73% of signs right where 80% were needed", "least_change_taken_as_resolved": "0.8 J/m²"}}, "failed": {"a work of adhesion's change between two substrates": "an error in a change of 0.68 J/m², against a bar of 0.45 and 0.60 for predicting no change"}}, "warnings": ["To fit the cell, the film is strained by over 7% in one direction, far more than a thick film would hold. The work to part is that strained film's, while the metal's surface energy, which sets the contact angle and caps the work of adhesion, is the unstrained one.", "There is no spin–orbit coupling, which weakens the bonds of metallic bismuth, and lowers the conduction edge of a compound of lead or bismuth."], "work_of_adhesion_J_per_m2": 0.41, "work_to_part_J_per_m2": 0.41, "work_to_part_before_sides_relax_J_per_m2": 0.43, "work_to_part_by_PET_MAD_J_per_m2": 0.21, "given_back_as_sides_relax_J_per_m2": {"film": 0.01, "ceramic": 0.01}, "contact_angle_degrees": 72, "metal_surface_energy_J_per_m2": 0.31, "ceramic_surface_energy_mean_of_both_faces_J_per_m2": 1.98, "first_layer_above_highest_ceramic_atom_angstrom": 2.42, "first_layer_to_nearest_ceramic_atom": {"Bi–O": {"least_angstrom": 3.14, "mean_angstrom": 3.23, "film_atoms": 6, "film_atoms_near_the_least": 6, "near_means_within_angstrom": 0.35}, "Bi–Hf": {"least_angstrom": 3.4, "mean_angstrom": 3.61, "film_atoms": 6, "film_atoms_near_the_least": 5, "near_means_within_angstrom": 0.35}}, "in_the_top_angstrom_of_a_cell_of_the_bare_face": "2 O and 1 Hf", "area_angstrom2": 101.3, "film_principal_strains": [0.0494, -0.0913], "angle_as_laid_between_film_shortest_in_plane_bond_and_face_shortest_repeat_degrees": 11.3, "k_mesh": [4, 2, 1], "electron_barrier_with_HSE06_edges_eV": 2.01, "ceramic_HSE06_gap_on_its_mesh_eV": 6.14, "barrier_range_over_the_middle_atoms_eV": 0.24, "barrier_definition": "The bulk's HSE06 conduction edge, lined up on the electrostatic potential at the slab's middle atoms, less the slab's r²SCAN+rVV10 Fermi level. The range is the span of those atoms' line-ups. That span is between single sites of a thin, relaxed slab, and isn't the mean's error. In 173 test designs the innermost atoms alone moved the mean by at most about 0.25 eV.", "bulk_HSE06_and_r2SCAN_edges_seconds_on_16_CPUs": 103, "crystals": ["HfO₂ is indexed in Pca21, with a = 5.230 Å, b = 5.018 Å, c = 5.045 Å, as DFT relaxed it. It started from the Materials Project's entry mp-685097, which PET-MAD relaxed first.", "Bi is indexed in R-3m, with a = 4.521 Å, c = 12.034 Å, as DFT relaxed it. It started from the Crystallography Open Database's entry 9009658, which PET-MAD relaxed first."], "structure_relaxed_by_PET_MAD": {"cell_angstrom": [[5.018, 5.045, 0.0], [-10.036, 10.09, 0.0], [0.0, 0.0, 33.652]], "elements": ["O", "O", "O", "O", "O", "O", "O", "O", "Hf", "Hf", "Hf", "Hf", "Hf", "Hf", "Hf", "Hf", "O", "O", "O", "O", "O", "O", "O", "O", "O", "O", "O", "O", "O", "O", "O", "O", "Hf", "Hf", "Hf", "Hf", "Hf", "Hf", "Hf", "Hf", "O", "O", "O", "O", "O", "O", "O", "O", "O", "O", "O", "O", "O", "O", "O", "O", "Hf", "Hf", "Hf", "Hf", "Hf", "Hf", "Hf", "Hf", "O", "O", "O", "O", "O", "O", "O", "O", "O", "O", "O", "O", "O", "O", "O", "O", "Hf", "Hf", "Hf", "Hf", "Hf", "Hf", "Hf", "Hf", "O", "O", "O", "O", "O", "O", "O", "O", "Bi", "Bi", "Bi", "Bi", "Bi", "Bi", "Bi", "Bi", "Bi", "Bi", "Bi", "Bi", "Bi", "Bi", "Bi", "Bi", "Bi", "Bi", "Bi", "Bi", "Bi", "Bi", "Bi", "Bi", "Bi", "Bi", "Bi", "Bi", "Bi", "Bi", "Bi", "Bi", "Bi", "Bi", "Bi", "Bi"], "positions_angstrom": [[0.029, 6.309, 5.5], [-4.989, 6.309, 5.5], [-4.989, 11.354, 5.5], [0.029, 1.264, 5.5], [-2.546, 9.019, 5.725], [-7.564, 9.019, 5.725], [2.472, 3.974, 5.725], [-2.546, 3.974, 5.725], [-3.812, 7.586, 6.446], [-3.812, 12.631, 6.446], [1.206, 2.541, 6.446], [1.206, 7.586, 6.446], [-1.207, 10.19, 6.627], [-6.225, 10.19, 6.627], [3.811, 5.145, 6.627], [-1.207, 5.145, 6.627], [-2.273, 6.712, 7.285], [-2.273, 11.757, 7.285], [-7.291, 11.757, 7.285], [2.745, 6.712, 7.285], [-4.897, 8.863, 7.59], [-4.897, 13.908, 7.59], [0.121, 3.818, 7.59], [0.121, 8.863, 7.59], [-4.887, 6.352, 8.073], [-4.887, 11.396, 8.073], [0.131, 1.307, 8.073], [0.131, 6.352, 8.073], [-2.229, 9.333, 8.456], [-7.247, 9.333, 8.456], [2.789, 4.288, 8.456], [-2.229, 4.288, 8.456], [-1.204, 7.609, 9.026], [-6.222, 7.609, 9.026], [-6.222, 12.653, 9.026], [-1.204, 2.564, 9.026], [-3.864, 10.125, 9.335], [-8.882, 10.125, 9.335], [1.154, 5.08, 9.335], [-3.864, 5.08, 9.335], [-2.871, 6.874, 9.875], [-2.871, 11.919, 9.875], [-7.889, 11.919, 9.875], [2.147, 6.874, 9.875], [-0.204, 8.826, 10.414], [-5.222, 8.826, 10.414], [-5.222, 13.871, 10.414], [-0.204, 3.781, 10.414], [-0.204, 6.303, 10.576], [-5.222, 6.303, 10.576], [-5.222, 11.348, 10.576], [-0.204, 1.258, 10.576], [-2.852, 9.359, 11.1], [-7.871, 9.358, 11.103], [2.165, 4.311, 11.101], [-2.852, 4.311, 11.1], [-3.859, 7.602, 11.633], [-3.86, 12.646, 11.635], [1.156, 2.556, 11.637], [1.156, 7.6, 11.635], [-1.196, 10.117, 11.951], [-6.217, 10.12, 11.949], [3.817, 5.073, 11.946], [-1.199, 5.071, 11.949], [-2.258, 6.768, 12.557], [-2.255, 11.816, 12.566], [-7.274, 11.816, 12.567], [2.759, 6.769, 12.558], [-4.911, 8.84, 12.931], [-4.912, 13.887, 12.93], [0.114, 3.804, 12.932], [0.116, 8.845, 12.933], [-4.916, 6.307, 13.427], [-4.91, 11.358, 13.41], [0.108, 1.273, 13.393], [0.102, 6.311, 13.419], [-2.287, 9.216, 13.704], [-7.306, 9.22, 13.716], [2.728, 4.177, 13.724], [-2.287, 4.175, 13.719], [-1.244, 7.626, 14.339], [-6.251, 7.637, 14.341], [-6.242, 12.688, 14.341], [-1.235, 2.585, 14.336], [-3.825, 10.086, 14.541], [-8.844, 10.105, 14.542], [1.178, 5.037, 14.56], [-3.838, 5.024, 14.56], [-2.572, 6.474, 15.305], [-2.559, 11.511, 15.312], [-7.569, 11.52, 15.312], [2.465, 6.47, 15.303], [-0.016, 8.78, 15.514], [-5.005, 8.806, 15.515], [-4.993, 13.856, 15.513], [0.011, 3.719, 15.511], [-5.807, 12.224, 18.138], [-1.682, 13.113, 18.147], [-9.178, 15.671, 18.104], [-4.952, 16.484, 18.075], [-12.511, 19.027, 18.081], [-8.297, 19.834, 18.108], [-6.722, 14.722, 19.693], [-2.583, 15.55, 19.792], [-10.089, 18.105, 19.73], [-5.87, 18.905, 19.728], [-3.393, 11.314, 19.801], [-9.229, 22.291, 19.709], [-4.59, 13.475, 22.528], [-5.426, 9.271, 22.528], [-7.935, 16.838, 22.528], [-8.772, 12.634, 22.528], [-11.281, 20.201, 22.528], [-12.117, 15.997, 22.528], [-6.263, 11.793, 24.141], [-2.081, 12.634, 24.141], [-9.608, 15.156, 24.141], [-5.426, 15.997, 24.141], [-12.953, 18.52, 24.141], [-8.772, 19.361, 24.141], [-7.099, 14.316, 26.54], [-2.917, 15.156, 26.54], [-10.444, 17.679, 26.54], [-6.263, 18.52, 26.54], [-3.754, 10.952, 26.54], [-9.608, 21.883, 26.54], [-4.59, 13.475, 28.152], [-5.426, 9.271, 28.152], [-7.935, 16.838, 28.152], [-8.772, 12.634, 28.152], [-11.281, 20.201, 28.152], [-12.117, 15.997, 28.152]]}, "structure_relaxed_by_DFT": {"cell_angstrom": [[5.018, 5.045, 0.0], [-10.036, 10.09, 0.0], [0.0, 0.0, 33.652]], "elements": ["O", "O", "O", "O", "O", "O", "O", "O", "Hf", "Hf", "Hf", "Hf", "Hf", "Hf", "Hf", "Hf", "O", "O", "O", "O", "O", "O", "O", "O", "O", "O", "O", "O", "O", "O", "O", "O", "Hf", "Hf", "Hf", "Hf", "Hf", "Hf", "Hf", "Hf", "O", "O", "O", "O", "O", "O", "O", "O", "O", "O", "O", "O", "O", "O", "O", "O", "Hf", "Hf", "Hf", "Hf", "Hf", "Hf", "Hf", "Hf", "O", "O", "O", "O", "O", "O", "O", "O", "O", "O", "O", "O", "O", "O", "O", "O", "Hf", "Hf", "Hf", "Hf", "Hf", "Hf", "Hf", "Hf", "O", "O", "O", "O", "O", "O", "O", "O", "Bi", "Bi", "Bi", "Bi", "Bi", "Bi", "Bi", "Bi", "Bi", "Bi", "Bi", "Bi", "Bi", "Bi", "Bi", "Bi", "Bi", "Bi", "Bi", "Bi", "Bi", "Bi", "Bi", "Bi", "Bi", "Bi", "Bi", "Bi", "Bi", "Bi", "Bi", "Bi", "Bi", "Bi", "Bi", "Bi"], "positions_angstrom": [[0.029, 6.309, 5.5], [-4.989, 6.309, 5.5], [-4.989, 11.354, 5.5], [0.029, 1.264, 5.5], [-2.546, 9.019, 5.725], [-7.564, 9.019, 5.725], [2.472, 3.974, 5.725], [-2.546, 3.974, 5.725], [-3.812, 7.586, 6.446], [-3.812, 12.631, 6.446], [1.206, 2.541, 6.446], [1.206, 7.586, 6.446], [-1.207, 10.19, 6.627], [-6.225, 10.19, 6.627], [3.811, 5.145, 6.627], [-1.207, 5.145, 6.627], [-2.273, 6.712, 7.285], [-2.273, 11.757, 7.285], [-7.291, 11.757, 7.285], [2.745, 6.712, 7.285], [-4.897, 8.863, 7.59], [-4.897, 13.908, 7.59], [0.121, 3.818, 7.59], [0.121, 8.863, 7.59], [-4.887, 6.352, 8.073], [-4.887, 11.396, 8.073], [0.131, 1.307, 8.073], [0.131, 6.352, 8.073], [-2.229, 9.333, 8.456], [-7.247, 9.333, 8.456], [2.789, 4.288, 8.456], [-2.229, 4.288, 8.456], [-1.204, 7.609, 9.026], [-6.222, 7.609, 9.026], [-6.222, 12.653, 9.026], [-1.204, 2.564, 9.026], [-3.864, 10.125, 9.335], [-8.882, 10.125, 9.335], [1.154, 5.08, 9.335], [-3.864, 5.08, 9.335], [-2.871, 6.874, 9.875], [-2.871, 11.919, 9.875], [-7.889, 11.919, 9.875], [2.147, 6.874, 9.875], [-0.204, 8.826, 10.414], [-5.222, 8.826, 10.414], [-5.222, 13.871, 10.414], [-0.204, 3.781, 10.414], [-0.204, 6.303, 10.576], [-5.222, 6.303, 10.576], [-5.222, 11.348, 10.576], [-0.204, 1.258, 10.576], [-2.857, 9.371, 11.087], [-7.877, 9.373, 11.093], [2.16, 4.325, 11.093], [-2.857, 4.321, 11.092], [-3.862, 7.6, 11.652], [-3.864, 12.642, 11.652], [1.152, 2.551, 11.654], [1.155, 7.596, 11.653], [-1.201, 10.119, 11.961], [-6.226, 10.124, 11.961], [3.81, 5.075, 11.958], [-1.204, 5.072, 11.961], [-2.229, 6.799, 12.518], [-2.221, 11.856, 12.524], [-7.237, 11.858, 12.529], [2.789, 6.803, 12.525], [-4.901, 8.857, 12.92], [-4.898, 13.905, 12.918], [0.128, 3.821, 12.913], [0.128, 8.858, 12.918], [-4.899, 6.315, 13.42], [-4.887, 11.366, 13.4], [0.13, 1.28, 13.374], [0.116, 6.317, 13.418], [-2.297, 9.226, 13.673], [-7.306, 9.242, 13.706], [2.741, 4.202, 13.727], [-2.28, 4.192, 13.718], [-1.237, 7.646, 14.337], [-6.24, 7.654, 14.337], [-6.214, 12.708, 14.343], [-1.205, 2.6, 14.338], [-3.817, 10.083, 14.56], [-8.838, 10.126, 14.562], [1.195, 5.061, 14.588], [-3.824, 5.033, 14.584], [-2.581, 6.516, 15.263], [-2.55, 11.521, 15.257], [-7.557, 11.55, 15.26], [2.482, 6.509, 15.269], [-0.05, 8.804, 15.486], [-5.014, 8.806, 15.498], [-4.971, 13.853, 15.496], [0.046, 3.697, 15.481], [-5.84, 12.078, 17.947], [-1.792, 13.041, 18.001], [-9.286, 15.64, 17.921], [-5.011, 16.41, 17.799], [-12.587, 18.983, 17.89], [-8.357, 19.769, 17.961], [-6.779, 14.633, 19.423], [-2.7, 15.489, 19.606], [-10.197, 18.055, 19.572], [-5.923, 18.789, 19.53], [-3.469, 11.218, 19.673], [-9.311, 22.244, 19.537], [-4.529, 13.534, 22.227], [-5.365, 9.33, 22.227], [-7.874, 16.897, 22.227], [-8.711, 12.693, 22.227], [-11.22, 20.26, 22.227], [-12.056, 16.056, 22.227], [-6.202, 11.852, 23.839], [-2.02, 12.693, 23.839], [-9.547, 15.215, 23.839], [-5.365, 16.056, 23.839], [-12.892, 18.579, 23.839], [-8.711, 19.419, 23.839], [-7.038, 14.374, 26.238], [-2.856, 15.215, 26.238], [-10.383, 17.738, 26.238], [-6.202, 18.579, 26.238], [-3.693, 11.011, 26.238], [-9.547, 21.942, 26.238], [-4.529, 13.534, 27.851], [-5.365, 9.33, 27.851], [-7.874, 16.897, 27.851], [-8.711, 12.693, 27.851], [-11.22, 20.26, 27.851], [-12.056, 16.056, 27.851]]}, "run_times": ["search of a film's placings with PET-MAD (132 atoms): 89 s on 16 vCPUs (Intel Xeon).", "r²SCAN+rVV10 relaxation of a slab, 5 runs (36 to 132 atoms): 56 to 689 s each on 16 vCPUs (AMD EPYC, Intel Xeon).", "r²SCAN+rVV10 levels of a slab (132 atoms): 120 s on 16 vCPUs (AMD EPYC)."]}